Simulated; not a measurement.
{"material": "amorphous SiO₂/largely crystalline HfO₂ with an oxide layer of 50% Gd and 50% La", "family": "dipole layers between amorphous silica and largely crystalline hafnia", "design": {"dopant": "La", "codopant": "Gd", "share": 50}, "added_cations_1e14_per_cm2": {"Gd": 3.63, "La": 3.63}, "method": "Learned potentials made this structure. NEP89 quenched the two films, and PET-MAD relaxed them, and then, with every mass set to 25 u, melted the middle of the stack at 5000 K, held it at 3200 K for 4.5 ps, cooled it to 1400 K in 9 ps and then to 100 K, and relaxed it. r²SCAN in VASP at 420 eV (PAW, Γ point, dipole correction) then relaxed it for up to 12 steps, towards 0.12 eV/Å. Atoms tagged 0 stayed where the potentials put them, and those tagged 2 moved as one body. A threshold shift is the vacuum step of a blank, which is the same stack with a layer of HfO₂, less this stack's. The learned potential is poor for open 4f shells, so it melted Y in place of Gd, and only the DFT relaxation tells the two apart. There Gd is trivalent, with its 4f electrons held in the core, so their levels are left out of the gap. Our DFT code has no PAW file of Eu, Gd or Yb with 4f in the core, so VASP calculated these cells. The undoped ones are our DFT code's.", "check_against_measurements": "This method missed its check: for six elements, differences between mean shifts were 0.32 V off, where 0.25 was allowed and predicting no change gives 0.44. That supports a large change's direction, and not its size. The other quantities are unchecked. Measured with Gd alone, in other stacks: about −0.35 V from a cap of unknown dose, though +0.11 V without the gate's silicon overlayer (Caraveo-Frescas et al., Applied Physics Letters, 2012).", "limits": "There is no silicon channel, gate metal or fixed charge, and the layer was put at the interface by hand. The potentials have no explicit long-range electrostatics. PET-MAD's energies favour large dipoles more than r²SCAN's do, so it probably exaggerates differences between layers. The slab's free faces can set its gap. The melt's height is fixed by an assumed volume for each oxide, which the added thickness mostly repeats.", "note": "This is one small glass. Its step scatters from glass to glass by 0.6 to 1.2 V, depending on the layer, so only the mean of many is a prediction. A state's shares are of its weight inside VASP's PAW spheres, and another division would give other shares.", "zero_of_the_shifts": "The blank only adds HfO₂ to HfO₂, which should shift nothing, yet its vacuum step lies 0.26 ± 0.05 V from that of the stack with no layer, for an unknown cause. So the zero of these shifts is unsure by about that much, and those from the blank were mostly more negative than the measured ones.", "threshold_shift_of_all_cells_V": {"mean": -0.617, "standard_error": 0.077, "cells": 128, "mean_from_the_stack_with_no_layer": -0.352}, "r2SCAN": {"vacuum_step_hafnia_less_silica_eV": -0.788, "slab_gap_eV": 4.012, "highest_filled_state_shares": {"O": 0.91, "Si": 0.0, "Hf": 0.06, "La": 0.01, "Gd": 0.02}, "lowest_empty_state_shares": {"O": 0.16, "Si": 0.0, "Hf": 0.83, "La": 0.0, "Gd": 0.0}, "threshold_shift_V": 0.021, "largest_force_left_eV_per_angstrom": 0.071, "dopants": {"Gd": {"effective_coordination_number": 4.72, "oxygen_bond_angstrom": 2.244, "share_of_its_oxygens_on_Si": 0.42, "share_of_its_oxygens_on_Hf": 0.58}, "La": {"effective_coordination_number": 5.45, "oxygen_bond_angstrom": 2.462, "share_of_its_oxygens_on_Si": 0.25, "share_of_its_oxygens_on_Hf": 0.75}}, "Si_O_Si_bridges": 42, "oxygens_on_one_Si": 11, "O_O_bonds": 0}, "structure_from_the_learned_potentials": {"cell_angstrom": [10.5, 10.5, 30.0], "elements": "O Si Si O O Si Si O O Si O O O O O O Si Si O O O O O Si O O O O O Si O O Si Si Si O O O O O Si O Si O O Si O Si O O O O O O Si Si Si O Si O Si O O O O O Si Si Si O O O O O Hf O O O O O Hf O Hf O Hf O O O O Hf O O O O O Hf O Hf Hf O Hf O O Hf Hf O O O O Hf O O Hf O O Hf Hf O Hf Hf O Hf Hf O O O Hf O O O O Hf O Hf O O Hf Hf O O O O O O La O O Gd O Gd O O La O O O O O Gd La Gd O La O", "tags": "10001001011011011111001100001111101001110010110010011001110010110010011122221221212122121122222112222121121211221221121211111121211221122211111111111111111111111111", "positions_angstrom": [[0.653, 6.751, 10.018], [0.858, 0.258, 6.791], [0.683, 7.931, 6.443], [0.767, 7.976, 8.073], [8.806, 2.894, 10.855], [5.648, 7.048, 6.698], [1.409, 3.101, 6.856], [2.324, 6.174, 12.974], [6.904, 7.275, 5.645], [1.521, 2.091, 12.752], [2.403, 2.337, 14.009], [8.52, 2.298, 8.318], [7.187, 1.348, 13.449], [5.653, 10.241, 12.04], [2.857, 6.079, 8.163], [2.436, 2.652, 11.385], [3.404, 5.391, 15.998], [5.698, 1.015, 13.112], [6.848, 1.36, 10.224], [1.896, 9.166, 10.484], [10.346, 3.455, 6.598], [1.143, 9.414, 5.909], [4.556, 4.447, 15.366], [7.73, 2.62, 9.701], [4.306, 6.373, 6.042], [8.108, 4.556, 7.097], [7.948, 8.412, 7.73], [8.141, 2.042, 5.845], [8.196, 9.963, 11.625], [4.133, 3.224, 11.451], [8.834, 7.433, 11.159], [4.048, 3.109, 9.794], [3.68, 6.233, 12.138], [8.178, 8.204, 6.109], [6.812, 10.382, 10.902], [1.36, 10.481, 8.314], [1.685, 6.778, 5.915], [4.75, 0.495, 14.293], [6.416, 9.345, 9.734], [2.485, 8.929, 13.243], [8.206, 0.493, 6.399], [6.148, 6.028, 7.846], [9.353, 3.742, 12.124], [6.993, 0.261, 7.494], [1.812, 5.428, 15.55], [1.564, 9.503, 12.071], [1.627, 2.932, 8.443], [8.802, 3.104, 6.922], [9.944, 9.436, 9.837], [5.395, 8.51, 7.427], [6.852, 3.969, 9.348], [8.37, 4.023, 13.32], [3.327, 6.786, 10.609], [9.749, 0.4, 6.913], [2.838, 5.842, 6.569], [2.425, 3.271, 9.762], [9.367, 8.939, 11.268], [4.882, 7.083, 12.767], [6.639, 9.308, 8.162], [1.596, 1.596, 6.223], [9.644, 6.241, 10.417], [2.412, 4.269, 6.283], [0.062, 8.85, 12.396], [4.981, 2.227, 12.292], [9.667, 7.594, 5.92], [8.064, 9.692, 5.404], [2.175, 6.186, 9.673], [0.899, 9.18, 9.164], [7.376, 5.182, 8.414], [8.645, 5.848, 9.206], [9.939, 5.103, 11.499], [4.27, 4.701, 11.936], [4.578, 6.549, 22.785], [4.248, 8.299, 24.595], [3.1, 10.049, 24.17], [7.057, 4.799, 24.549], [5.851, 1.126, 20.964], [9.502, 8.302, 24.593], [7.1, 10.053, 22.59], [5.403, 5.131, 20.799], [0.436, 1.3, 23.063], [9.807, 6.872, 15.78], [5.693, 4.799, 23.071], [2.551, 8.077, 20.015], [3.103, 3.049, 24.167], [1.805, 4.805, 24.546], [4.836, 10.318, 17.233], [7.106, 6.543, 22.588], [6.397, 8.64, 15.292], [1.559, 9.865, 20.391], [4.576, 3.049, 22.776], [4.574, 10.052, 22.785], [9.827, 6.553, 22.78], [1.804, 1.3, 24.536], [9.501, 4.805, 24.596], [4.911, 0.98, 19.238], [4.493, 6.625, 18.941], [8.356, 6.55, 24.173], [5.691, 1.302, 23.074], [9.499, 1.295, 24.591], [8.354, 3.05, 24.178], [1.05, 1.303, 20.926], [1.85, 3.053, 22.583], [1.799, 3.15, 20.377], [4.459, 4.392, 19.023], [7.106, 3.05, 22.591], [10.324, 6.65, 18.511], [9.826, 3.054, 22.787], [2.754, 4.992, 20.274], [0.494, 1.211, 17.568], [9.82, 10.05, 22.774], [7.06, 8.299, 24.541], [10.189, 8.254, 17.195], [1.85, 10.047, 22.582], [1.855, 6.549, 22.583], [8.691, 3.384, 20.828], [7.191, 3.148, 17.561], [4.245, 1.304, 24.595], [6.581, 6.743, 19.638], [3.103, 6.548, 24.171], [8.626, 3.12, 18.855], [6.9, 9.896, 16.854], [3.691, 6.716, 20.798], [3.63, 2.623, 19.85], [10.207, 2.354, 16.157], [8.102, 5.396, 20.288], [0.441, 4.804, 23.068], [4.008, 6.956, 15.88], [1.807, 8.302, 24.54], [0.493, 9.884, 18.656], [0.922, 2.89, 18.581], [8.354, 10.049, 24.172], [7.057, 1.304, 24.55], [9.7, 6.673, 20.393], [5.495, 7.988, 20.925], [4.247, 4.795, 24.59], [0.44, 8.303, 23.065], [5.689, 8.301, 23.071], [3.184, 4.722, 17.493], [8.084, 4.216, 16.151], [6.317, 5.002, 18.121], [3.272, 10.404, 19.506], [2.188, 0.927, 16.824], [0.025, 4.541, 20.919], [3.853, 2.057, 15.812], [8.891, 1.481, 20.923], [8.973, 9.781, 16.804], [1.162, 7.225, 14.415], [6.812, 0.181, 18.748], [8.502, 2.409, 14.743], [5.246, 2.646, 18.02], [7.166, 1.505, 16.328], [0.011, 4.649, 16.941], [0.072, 2.819, 12.767], [1.878, 4.687, 10.165], [1.438, 8.435, 16.315], [1.313, 0.587, 12.215], [8.225, 7.983, 20.123], [4.634, 8.733, 14.011], [3.397, 8.585, 17.771], [7.817, 10.221, 20.551], [0.248, 8.334, 21.033], [6.592, 6.345, 15.978], [6.803, 7.796, 17.803]]}, "structure_after_r2SCAN": {"cell_angstrom": [10.5, 10.5, 30.0], "elements": "O Si Si O O Si Si O O Si O O O O O O Si Si O O O O O Si O O O O O Si O O Si Si Si O O O O O Si O Si O O Si O Si O O O O O O Si Si Si O Si O Si O O O O O Si Si Si O O O O O Hf O O O O O Hf O Hf O Hf O O O O Hf O O O O O Hf O Hf Hf O Hf O O Hf Hf O O O O Hf O O Hf O O Hf Hf O Hf Hf O Hf Hf O O O Hf O O O O Hf O Hf O O Hf Hf O O O O O O La O O Gd O Gd O O La O O O O O Gd La Gd O La O", "tags": "10001001011011011111001100001111101001110010110010011001110010110010011122221221212122121122222112222121121211221221121211111121211221122211111111111111111111111111", "positions_angstrom": [[0.625, 6.796, 10.022], [0.858, 0.258, 6.791], [0.683, 7.931, 6.443], [0.767, 7.976, 8.073], [8.79, 2.888, 10.857], [5.648, 7.048, 6.698], [1.409, 3.101, 6.856], [2.252, 6.34, 12.998], [6.904, 7.275, 5.645], [1.46, 2.151, 12.736], [2.36, 2.364, 13.986], [8.52, 2.298, 8.318], [7.165, 1.34, 13.43], [5.561, 10.331, 11.984], [2.857, 6.079, 8.163], [2.408, 2.701, 11.387], [3.234, 5.527, 16.023], [5.659, 1.056, 13.099], [6.802, 1.388, 10.185], [1.859, 9.207, 10.51], [10.346, 3.455, 6.598], [1.143, 9.414, 5.909], [4.376, 4.556, 15.41], [7.722, 2.624, 9.699], [4.306, 6.373, 6.042], [8.108, 4.556, 7.097], [7.948, 8.412, 7.73], [8.141, 2.042, 5.845], [8.134, 10.001, 11.586], [4.097, 3.309, 11.503], [8.786, 7.468, 11.133], [4.038, 3.217, 9.838], [3.615, 6.334, 12.171], [8.178, 8.204, 6.109], [6.745, 10.423, 10.882], [1.36, 10.481, 8.314], [1.685, 6.778, 5.915], [4.711, 0.556, 14.286], [6.392, 9.358, 9.724], [2.346, 9.076, 13.304], [8.206, 0.493, 6.399], [6.148, 6.028, 7.846], [9.298, 3.78, 12.113], [6.993, 0.261, 7.494], [1.638, 5.54, 15.57], [1.47, 9.589, 12.076], [1.627, 2.932, 8.443], [8.802, 3.104, 6.922], [9.923, 9.45, 9.805], [5.395, 8.51, 7.427], [6.852, 3.969, 9.348], [8.285, 4.079, 13.279], [3.287, 6.806, 10.605], [9.749, 0.4, 6.913], [2.838, 5.842, 6.569], [2.411, 3.312, 9.767], [9.304, 8.981, 11.231], [4.817, 7.21, 12.763], [6.639, 9.308, 8.162], [1.596, 1.596, 6.223], [9.612, 6.28, 10.405], [2.412, 4.269, 6.283], [-0.025, 8.922, 12.381], [4.983, 2.332, 12.33], [9.667, 7.594, 5.92], [8.064, 9.692, 5.404], [2.142, 6.206, 9.67], [0.899, 9.18, 9.164], [7.376, 5.182, 8.414], [8.637, 5.872, 9.18], [9.887, 5.129, 11.469], [4.168, 4.782, 12.018], [4.413, 6.724, 22.798], [4.083, 8.474, 24.609], [2.935, 10.224, 24.183], [6.892, 4.974, 24.563], [5.665, 1.298, 20.978], [9.336, 8.477, 24.606], [6.935, 10.227, 22.603], [5.243, 5.297, 20.842], [0.271, 1.474, 23.077], [9.597, 7.036, 15.877], [5.528, 4.973, 23.084], [2.389, 8.236, 20.058], [2.938, 3.224, 24.181], [1.64, 4.979, 24.559], [4.667, 10.464, 17.258], [6.941, 6.718, 22.601], [6.282, 8.749, 15.389], [1.408, 10.027, 20.424], [4.411, 3.224, 22.79], [4.409, 10.227, 22.798], [9.662, 6.728, 22.793], [1.638, 1.474, 24.549], [9.335, 4.979, 24.61], [4.722, 1.164, 19.258], [4.339, 6.776, 19.006], [8.191, 6.724, 24.186], [5.526, 1.476, 23.088], [9.333, 1.47, 24.605], [8.189, 3.225, 24.191], [0.916, 1.469, 20.925], [1.685, 3.228, 22.597], [1.658, 3.33, 20.432], [4.294, 4.565, 19.054], [6.941, 3.225, 22.605], [10.168, 6.841, 18.57], [9.661, 3.228, 22.801], [2.61, 5.152, 20.325], [0.425, 1.434, 17.674], [9.655, 10.224, 22.788], [6.894, 8.474, 24.555], [10.034, 8.432, 17.254], [1.685, 10.221, 22.596], [1.69, 6.724, 22.596], [8.542, 3.56, 20.856], [7.018, 3.308, 17.591], [4.08, 1.479, 24.609], [6.424, 6.892, 19.734], [2.937, 6.723, 24.184], [8.441, 3.314, 18.882], [6.725, 10.078, 16.89], [3.516, 6.875, 20.84], [3.458, 2.787, 19.86], [10.065, 2.489, 16.267], [7.958, 5.553, 20.344], [0.276, 4.978, 23.082], [3.82, 7.099, 15.874], [1.642, 8.476, 24.553], [0.362, 10.063, 18.666], [0.765, 3.136, 18.648], [8.189, 10.224, 24.185], [6.892, 1.478, 24.564], [9.544, 6.843, 20.448], [5.33, 8.155, 20.966], [4.082, 4.97, 24.604], [0.275, 8.478, 23.078], [5.524, 8.475, 23.085], [3.026, 4.953, 17.555], [7.926, 4.366, 16.186], [6.169, 5.155, 18.185], [3.122, 10.548, 19.55], [2.119, 1.22, 16.932], [-0.124, 4.72, 20.958], [3.832, 2.163, 15.799], [8.76, 1.663, 20.933], [8.762, 9.902, 16.865], [0.984, 7.36, 14.442], [6.64, 0.433, 18.743], [8.388, 2.51, 14.782], [5.082, 2.829, 18.054], [6.92, 1.681, 16.315], [-0.153, 4.828, 17.037], [0.033, 2.908, 12.774], [1.798, 4.712, 10.134], [1.271, 8.581, 16.356], [1.188, 0.673, 12.16], [8.07, 8.118, 20.174], [4.459, 8.768, 14.137], [3.253, 8.714, 17.835], [7.655, 10.385, 20.549], [0.086, 8.515, 21.053], [6.527, 6.518, 16.117], [6.615, 7.972, 17.915]]}, "run_times": ["melt and quench of 2 cells with the learned potential PET-MAD, 64 runs (164 atoms): 2,233 to 5,214 s each on 4 vCPUs (AMD EPYC, Intel Xeon).", "r²SCAN relaxation in VASP, 128 runs (164 atoms): 1,324 to 6,794 s each on 16 vCPUs (AMD EPYC, Intel Xeon).", "HSE06 single point in VASP, 4 runs (164 atoms): 1,535 to 2,508 s each on 16 vCPUs (AMD EPYC)."]}